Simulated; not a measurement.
{"formula": "NaAgV2O4F4", "space_group": "P2/c", "property": "band gap", "method": {"name": "HSE06, without phonons or spin–orbit coupling, but for the values that name the coupling", "program": "dft", "known_error": "In our tests on 25 oxides of early transition metals to which it gave 2 to 4 eV, HSE06 missed the measured gap, mostly an edge of absorption, by 0.4 eV on average, and was usually too wide."}, "notes": ["HSE06's band edges were sought on its k-mesh, at points where the ground state's bands lie at or near their edges, and where its own levels pointed to a narrower gap. So a place that symmetry doesn't fix is usually taken from those bands, and is only rough.", "Coordinates of k are in the reciprocal axes of the conventional cell."], "structure": {"cell": {"a": 10.233, "b": 5.845, "c": 4.943, "beta": 88.66}, "sites": [["Na", "2e", 0, 0.1749, 0.25], ["Ag", "2f", 0.5, 0.1764, 0.25], ["V", "4g", 0.263, 0.3395, 0.7542], ["O", "4g", 0.3369, 0.4037, 0.063], ["O", "4g", 0.3609, 0.1503, 0.6248], ["F", "4g", 0.1319, 0.1496, 0.8796], ["F", "4g", 0.1411, 0.3945, 0.4647]], "relaxed_in": "r²SCAN", "starting_structure": "a measured one from the Crystallography Open Database"}, "values": {"band_gap_eV": 3.11, "gap_type": "indirect", "valence_top_at": "near k = (0.47, 0, −0.35)", "conduction_bottom_at": "near k = (0.28, 0.5, −0.22)", "least_direct_gap_eV": 3.15, "least_direct_gap_at": "near k = (0, 0.5, 0.25)", "band_gap_with_spin_orbit_eV": 3.07}, "ground_state": {"method": "r²SCAN", "program": "dft", "energy_above_hull_meV_per_atom": 0, "band_gap_eV": 1.98, "magnetic_order": "none"}, "notes_on_the_results": {"notes": ["The gap with spin–orbit coupling is HSE06's, less the 0.04 eV that the coupling takes from the gap in r²SCAN on this structure."]}, "run_times": {"this_property": ["HSE06 single point with band energies (24 atoms, 36 k-points, bands at 10 k-points): 2.6 min on 16 vCPUs (Intel Xeon).", "r²SCAN+SOC single point with band energies (24 atoms, 36 k-points, with a search for the band edges over many further k-points): 26 s on 16 vCPUs (AMD EPYC).", "Together these used 49 vCPU-minutes.", "Of these, the runs added for a study of the band edges with spin–orbit coupling (methods run: r²SCAN+SOC) used 6.9 vCPU-minutes.", "A calculation may also rest on runs that weren't added for it."]}}